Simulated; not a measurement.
{"material": "amorphous SiO₂/largely crystalline HfO₂ with an oxide layer of 50% Ca and 50% Dy", "family": "dipole layers between amorphous silica and largely crystalline hafnia", "design": {"dopant": "Ca", "codopant": "Dy", "share": 50}, "added_cations_1e14_per_cm2": {"Ca": 3.63, "Dy": 3.63}, "method": "Learned potentials made this structure. NEP89 quenched the two films, and PET-MAD relaxed them, and then, with every mass set to 25 u, melted the middle of the stack at 5000 K, held it at 3200 K for 4.5 ps, cooled it to 1400 K in 9 ps and then to 100 K, and relaxed it. r²SCAN in our DFT code at 500 eV (PAW, Γ point, dipole correction) then relaxed it for up to 12 steps, towards 0.12 eV/Å. Atoms tagged 0 stayed where the potentials put them, and those tagged 2 moved as one body. The undoped stacks' and crystalline oxides' values were calculated beforehand in our DFT code, with the same PAW files. A threshold shift is the vacuum step of a blank, which is the same stack with a layer of HfO₂, less this stack's. The learned potential is poor for open 4f shells, so it melted Y in place of Dy, and only the DFT relaxation tells the two apart. There Dy is trivalent, with its 4f electrons held in the core, so their levels are left out of the gap.", "check_against_measurements": "This method missed its check: for six elements, differences between mean shifts were 0.32 V off, where 0.25 was allowed and predicting no change gives 0.44. That supports a large change's direction, and not its size. The other quantities are unchecked. No measured shift was compared for Ca. Measured with Dy alone, in other stacks: about −0.25 V from a 1 nm cap, of which an unknown share reached the interface (Van Elshocht et al., Journal of Vacuum Science and Technology B 27, 209, 2009).", "limits": "There is no silicon channel, gate metal or fixed charge, and the layer was put at the interface by hand. The potentials have no explicit long-range electrostatics. PET-MAD's energies favour large dipoles more than r²SCAN's do, so it probably exaggerates differences between layers. The slab's free faces can set its gap. The melt's height is fixed by an assumed volume for each oxide, which the added thickness mostly repeats.", "note": "This is one small glass. Its step scatters from glass to glass by 0.6 to 1.2 V, depending on the layer, so only the mean of many is a prediction. A state's shares are as our DFT code divides it among the atoms, and another division would give other shares.", "caution": "Some of these results are doubtful; see the notes after them.", "zero_of_the_shifts": "The blank only adds HfO₂ to HfO₂, which should shift nothing, yet its vacuum step lies 0.26 ± 0.05 V from that of the stack with no layer, for an unknown cause. So the zero of these shifts is unsure by about that much, and those from the blank were mostly more negative than the measured ones.", "threshold_shift_of_all_cells_V": {"mean": -0.68, "standard_error": 0.082, "cells": 128, "mean_from_the_stack_with_no_layer": -0.415}, "r2SCAN": {"vacuum_step_hafnia_less_silica_eV": -1.596, "slab_gap_eV": 3.723, "highest_filled_state_shares": {"O": 0.93, "Si": 0.01, "Hf": 0.01, "Dy": 0.04, "Ca": 0.01}, "lowest_empty_state_shares": {"O": 0.39, "Si": 0.0, "Hf": 0.61, "Dy": 0.0, "Ca": 0.0}, "threshold_shift_V": 0.231, "largest_force_left_eV_per_angstrom": 0.427, "dopants": {"Ca": {"effective_coordination_number": 4.71, "oxygen_bond_angstrom": 2.357, "share_of_its_oxygens_on_Si": 0.39, "share_of_its_oxygens_on_Hf": 0.56}, "Dy": {"effective_coordination_number": 5.32, "oxygen_bond_angstrom": 2.267, "share_of_its_oxygens_on_Si": 0.32, "share_of_its_oxygens_on_Hf": 0.63}}, "Si_O_Si_bridges": 44, "oxygens_on_one_Si": 8, "O_O_bonds": 0}, "structure_from_the_learned_potentials": {"cell_angstrom": [10.5, 10.5, 29.0], "elements": "O O O O O Si Si O Si Si Si Si O O O O O O Si O O O Si O Si Si O Si Si O O O O O O Si O O O O Si O O O O Si Si Si O O O Si Si Si O O O O O O O Si O O O Si O O Si Si O O Hf O O O Hf Hf O O O O Hf O O Hf O O Hf O Hf O O O Hf O O O O O Hf Hf O O O O O O O Hf O O O O O O O Hf Hf Hf Hf O O O O O Hf O O Hf Hf O O Hf Hf O O Hf Hf O Hf Hf O O O Dy Ca O Dy O O O Ca O O Dy O O Ca O Dy Ca", "tags": "000111011101001011000011101100111010001100010100101011000010011110001111122112112121112111222211122221122222211211121122211122222212112112111221111111111111111111", "positions_angstrom": [[0.65, 7.372, 8.753], [7.923, 1.244, 8.982], [8.606, 9.774, 5.969], [2.238, 3.476, 13.228], [2.754, 9.628, 10.974], [8.077, 6.538, 10.029], [7.054, 9.508, 6.411], [5.465, 8.252, 10.837], [8.429, 2.781, 9.337], [5.428, 6.768, 11.511], [3.577, 5.791, 7.344], [2.979, 9.372, 12.602], [9.646, 9.429, 8.276], [1.666, 3.479, 5.417], [8.916, 7.915, 10.315], [0.365, 2.667, 7.515], [9.494, 4.294, 12.17], [1.258, 5.066, 10.775], [6.63, 6.561, 7.147], [2.725, 1.775, 7.038], [2.504, 6.864, 6.744], [7.392, 6.573, 8.591], [2.909, 2.562, 12.048], [1.671, 1.462, 11.491], [8.107, 3.393, 12.272], [6.426, 0.661, 8.719], [5.529, 0.294, 10.041], [10.24, 4.464, 10.721], [10.016, 9.482, 6.708], [9.395, 3.806, 5.644], [9.976, 3.032, 9.909], [9.264, 5.468, 9.922], [4.578, 9.862, 12.666], [0.58, 0.2, 6.525], [6.992, 10.293, 12.102], [1.262, 1.297, 7.528], [8.175, 3.65, 7.957], [7.003, 2.709, 5.718], [7.588, 3.16, 10.698], [4.093, 5.925, 11.028], [0.353, 3.848, 6.368], [1.536, 0.612, 8.957], [5.041, 6.431, 7.435], [4.248, 1.934, 12.589], [3.737, 4.37, 6.598], [3.997, 7.05, 14.013], [5.783, 1.675, 6.027], [3.136, 2.977, 6.033], [8.576, 2.025, 13.069], [4.432, 2.27, 5.3], [1.838, 10.037, 13.506], [7.929, 3.869, 6.37], [2.876, 5.018, 10.343], [1.611, 0.151, 10.482], [6.676, 9.743, 7.984], [6.801, 7.912, 6.242], [5.627, 1.62, 7.661], [6.175, 0.134, 5.585], [5.43, 6.893, 13.159], [0.434, 5.36, 6.985], [0.163, 8.031, 6.292], [10.178, 8.537, 9.505], [0.265, 9.656, 10.624], [6.908, 6.174, 11.106], [3.815, 5.446, 14.344], [0.928, 6.899, 7.198], [2.892, 5.455, 8.775], [7.207, 5.324, 6.26], [5.677, 9.783, 11.356], [2.526, 4.388, 14.578], [3.214, 3.477, 10.711], [3.041, 3.466, 15.822], [10.483, 2.686, 18.311], [1.55, 0.087, 21.687], [10.294, 8.192, 23.697], [10.29, 9.309, 19.863], [6.788, 7.765, 18.299], [3.297, 1.504, 22.171], [1.13, 6.263, 17.831], [10.257, 1.302, 19.966], [6.799, 0.134, 23.642], [10.452, 3.352, 16.444], [10.295, 6.752, 22.174], [3.308, 0.807, 19.918], [1.36, 1.15, 17.832], [8.518, 5.076, 19.544], [5.046, 7.867, 21.884], [1.916, 3.533, 18.562], [1.442, 10.486, 19.503], [8.573, 8.953, 18.187], [5.047, 9.34, 23.272], [8.558, 5.338, 21.688], [3.296, 0.134, 23.644], [8.543, 7.864, 21.886], [3.256, 2.267, 17.367], [1.739, 8.924, 18.253], [6.766, 4.008, 19.759], [6.793, 8.193, 23.7], [5.046, 2.618, 21.88], [6.798, 5.383, 23.643], [5.047, 4.09, 23.271], [1.44, 5.24, 19.55], [8.534, 3.486, 18.177], [10.299, 5.383, 23.647], [3.297, 5.385, 23.645], [3.297, 8.194, 23.698], [8.558, 0.087, 21.688], [1.549, 5.337, 21.688], [10.299, 0.132, 23.645], [8.502, 9.824, 16.257], [3.294, 6.157, 19.878], [8.547, 2.615, 21.885], [3.363, 0.657, 16.139], [9.787, 0.422, 15.125], [10.327, 6.577, 20.061], [1.546, 7.865, 21.887], [4.672, 3.487, 18.43], [10.374, 7.891, 18.359], [3.295, 6.754, 22.173], [6.794, 6.754, 22.174], [1.547, 9.34, 23.273], [4.878, 8.902, 18.221], [6.81, 6.507, 20.04], [6.757, 3.684, 13.113], [5.051, 0.091, 21.687], [10.299, 2.943, 23.695], [8.547, 9.338, 23.273], [6.795, 2.944, 23.696], [1.55, 2.615, 21.884], [1.549, 4.089, 23.272], [8.533, 10.43, 19.581], [3.299, 2.943, 23.697], [6.821, 9.231, 19.822], [5.14, 5.18, 19.501], [6.796, 1.505, 22.172], [10.29, 4.064, 19.824], [8.637, 6.405, 18.003], [8.55, 4.089, 23.272], [5.187, 10.442, 19.544], [6.827, 1.273, 19.976], [6.629, 2.622, 18.185], [10.298, 1.502, 22.171], [5.048, 5.34, 21.686], [5.417, 6.246, 17.845], [10.136, 8.403, 16.325], [5.126, 9.882, 16.132], [10.161, 0.387, 12.923], [6.918, 8.478, 16.376], [10.114, 5.582, 16.038], [8.479, 0.927, 17.676], [4.045, 7.928, 15.373], [1.311, 5.373, 14.83], [6.297, 4.956, 14.954], [8.479, 4.752, 15.081], [6.93, 0.394, 15.22], [6.205, 1.401, 13.345], [2.997, 7.761, 12.942], [5.277, 1.036, 17.853], [3.316, 7.293, 17.575], [6.574, 3.065, 16.254], [8.625, 2.613, 15.471], [1.37, 10.11, 15.828]]}, "structure_after_r2SCAN": {"cell_angstrom": [10.5, 10.5, 29.0], "elements": "O O O O O Si Si O Si Si Si Si O O O O O O Si O O O Si O Si Si O Si Si O O O O O O Si O O O O Si O O O O Si Si Si O O O Si Si Si O O O O O O O Si O O O Si O O Si Si O O Hf O O O Hf Hf O O O O Hf O O Hf O O Hf O Hf O O O Hf O O O O O Hf Hf O O O O O O O Hf O O O O O O O Hf Hf Hf Hf O O O O O Hf O O Hf Hf O O Hf Hf O O Hf Hf O Hf Hf O O O Dy Ca O Dy O O O Ca O O Dy O O Ca O Dy Ca", "tags": "000111011101001011000011101100111010001100010100101011000010011110001111122112112121112111222211122221122222211211121122211122222212112112111221111111111111111111", "positions_angstrom": [[0.65, 7.372, 8.753], [7.923, 1.244, 8.982], [8.606, 9.774, 5.969], [2.223, 3.301, 13.003], [2.778, 9.423, 10.698], [8.155, 6.48, 9.982], [7.054, 9.508, 6.411], [5.603, 8.165, 10.737], [8.44, 2.778, 9.306], [5.54, 6.668, 11.387], [3.577, 5.791, 7.344], [2.951, 9.057, 12.308], [9.646, 9.429, 8.276], [1.666, 3.479, 5.417], [8.935, 7.887, 10.315], [0.365, 2.667, 7.515], [9.459, 4.293, 12.094], [1.324, 4.97, 10.77], [6.63, 6.561, 7.147], [2.725, 1.775, 7.038], [2.504, 6.864, 6.744], [7.392, 6.573, 8.591], [2.953, 2.406, 11.862], [1.784, 1.319, 11.396], [8.028, 3.439, 12.169], [6.426, 0.661, 8.719], [5.536, 0.254, 10.031], [10.288, 4.416, 10.681], [10.016, 9.482, 6.708], [9.395, 3.806, 5.644], [9.981, 2.978, 9.897], [9.38, 5.457, 9.832], [4.51, 9.627, 12.535], [0.58, 0.2, 6.525], [6.984, 10.248, 12.082], [1.262, 1.297, 7.528], [8.175, 3.65, 7.957], [7.003, 2.709, 5.718], [7.562, 3.23, 10.59], [4.253, 5.765, 10.903], [0.353, 3.848, 6.368], [1.536, 0.612, 8.957], [5.041, 6.431, 7.435], [4.282, 1.779, 12.427], [3.737, 4.37, 6.598], [3.962, 6.752, 13.688], [5.783, 1.675, 6.027], [3.136, 2.977, 6.033], [8.448, 1.997, 12.879], [4.432, 2.27, 5.3], [1.741, 9.65, 13.132], [7.929, 3.869, 6.37], [2.944, 4.922, 10.299], [1.64, 0.034, 10.434], [6.676, 9.743, 7.984], [6.801, 7.912, 6.242], [5.627, 1.62, 7.661], [6.175, 0.134, 5.585], [5.482, 6.801, 13.026], [0.434, 5.36, 6.985], [0.163, 8.031, 6.292], [10.182, 8.512, 9.478], [0.249, 9.614, 10.591], [7.036, 6.077, 11.082], [3.944, 5.142, 14.003], [0.928, 6.899, 7.198], [2.892, 5.455, 8.775], [7.207, 5.324, 6.26], [5.684, 9.702, 11.315], [2.624, 4.162, 14.319], [3.27, 3.359, 10.553], [3.133, 3.194, 15.516], [10.536, 2.298, 17.83], [1.509, -0.384, 21.15], [10.253, 7.721, 23.16], [10.231, 8.879, 19.356], [6.739, 7.313, 17.784], [3.256, 1.032, 21.633], [1.087, 5.841, 17.368], [10.212, 0.865, 19.431], [6.758, -0.337, 23.104], [10.611, 3.07, 16.016], [10.254, 6.281, 21.636], [3.265, 0.359, 19.375], [1.325, 0.725, 17.321], [8.492, 4.622, 18.996], [5.005, 7.396, 21.346], [1.955, 3.08, 18.175], [1.39, 10.048, 18.98], [8.519, 8.515, 17.666], [5.006, 8.869, 22.734], [8.516, 4.867, 21.15], [3.255, -0.337, 23.106], [8.502, 7.393, 21.348], [3.257, 1.815, 16.916], [1.68, 8.494, 17.747], [6.773, 3.536, 19.19], [6.752, 7.722, 23.162], [5.005, 2.147, 21.342], [6.757, 4.912, 23.105], [5.006, 3.618, 22.733], [1.418, 4.811, 19.048], [8.537, 3.014, 17.579], [10.258, 4.912, 23.11], [3.256, 4.914, 23.108], [3.256, 7.723, 23.16], [8.516, -0.384, 21.15], [1.508, 4.866, 21.15], [10.258, -0.339, 23.108], [8.365, 9.394, 15.757], [3.285, 5.702, 19.341], [8.506, 2.144, 21.348], [3.314, 0.305, 15.615], [9.657, -0.001, 14.656], [10.269, 6.139, 19.544], [1.505, 7.394, 21.349], [4.702, 3.002, 17.924], [10.316, 7.464, 17.876], [3.254, 6.283, 21.635], [6.753, 6.283, 21.636], [1.506, 8.868, 22.735], [4.825, 8.422, 17.736], [6.762, 6.032, 19.501], [6.634, 3.726, 12.913], [5.01, -0.38, 21.149], [10.257, 2.472, 23.157], [8.506, 8.867, 22.735], [6.754, 2.473, 23.159], [1.508, 2.144, 21.346], [1.508, 3.618, 22.735], [8.48, 9.991, 19.057], [3.258, 2.472, 23.159], [6.785, 8.779, 19.308], [5.128, 4.698, 18.958], [6.755, 1.034, 21.634], [10.255, 3.64, 19.315], [8.597, 5.969, 17.49], [8.509, 3.618, 22.734], [5.142, 9.972, 19.019], [6.775, 0.823, 19.447], [6.633, 2.119, 17.65], [10.257, 1.031, 21.633], [5.007, 4.868, 21.148], [5.421, 5.734, 17.271], [10.069, 7.854, 15.81], [5.02, 9.441, 15.626], [9.35, -0.065, 12.422], [6.84, 7.949, 15.862], [10.147, 5.414, 15.533], [8.353, 0.484, 17.183], [3.825, 7.618, 15.04], [1.519, 5.255, 14.6], [6.326, 4.805, 14.882], [8.494, 4.414, 14.76], [6.839, -0.11, 14.858], [6.128, 1.524, 13.427], [3.003, 7.426, 12.559], [5.222, 0.561, 17.342], [3.226, 6.846, 17.098], [6.547, 2.522, 15.638], [8.778, 2.329, 15.16], [1.289, 9.714, 15.281]]}, "notes_on_the_results": {"known_limit": "Where our DFT code holds a lanthanide's 4f shell in the core, it uses pslibrary's PAW files with an added f projector. That projector was set by agreement with VASP, so a repeat in VASP isn't wholly independent. "}, "run_times": ["melt and quench of 2 cells with the learned potential PET-MAD, 64 runs (162 atoms): 2,986 to 5,353 s each on 4 vCPUs (AMD EPYC, Intel Xeon).", "r²SCAN relaxation in our DFT code, 128 runs (162 atoms): 137 to 1,012 s each on 16 vCPUs (AMD EPYC, Intel Xeon).", "HSE06 single point in our DFT code, 4 runs (162 atoms): 480 to 729 s each on 16 vCPUs (AMD EPYC)."]}